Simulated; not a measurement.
{"formula": "Li2SrCeF8", "space_group": "I-4", "property": "band gap under pressure", "method": {"name": "r²SCAN, from cells of slightly less and more volume with the shape and atoms relaxed, at 0 K", "program": "dft", "known_error": "In our tests of r²SCAN on nine mostly stiff crystals without moments, the gap's dE/d ln V was on average 1.0 eV from the measured one and its dE/dP 7 meV per GPa, though a soft crystal's error per GPa can be many times that."}, "notes": ["The remaining notes are on the crystal's structure and ground state.", "The gap of a halide in r²SCAN is typically 25 to 35% too narrow, by our tests."], "values": {"gap_slope_with_pressure_meV_per_GPa": 36.8, "gap_slope_with_log_volume_eV": -2.5, "least_direct_gap_slope_with_log_volume_eV": -2.5, "hydrostatic_bulk_modulus_GPa": 68.0}, "structure": {"cell": {"a": 5.261, "c": 11.339}, "sites": [["Li", "2a", 0, 0, 0], ["Li", "2c", 0, 0.5, 0.25], ["Sr", "2b", 0, 0, 0.5], ["Ce", "2d", 0, 0.5, 0.75], ["F", "8g", 0.1411, 0.2726, 0.9111], ["F", "8g", 0.1698, 0.7777, 0.3215]], "relaxed_in": "r²SCAN", "starting_structure": "a calculated one from the Alexandria database"}, "ground_state": {"method": "r²SCAN", "program": "dft", "energy_above_hull_meV_per_atom": 4, "band_gap_eV": 3.03, "magnetic_order": "none"}, "notes_on_the_results": {"notes": ["With 2% less and more volume (steps of 0.02 in ln V), and the shape and atoms relaxed, the pressure changes by +1.43 and −1.29 GPa, which is a bulk modulus of 68.0 GPa. Each 1% of volume changes a by 0.40% and c by 0.19%.", "The r²SCAN gap changes by +50 meV when squeezed and by −51 meV when stretched, so dE/d ln V is −2.50 eV and dE/dP is 36.8 meV per GPa.", "The gap stays direct, so the least direct gap has nearly the same slope."]}, "run_times": {"this_property": ["r²SCAN relaxation in a fixed cell, 5 runs (12 atoms, 245 k-points): from 7 s (2 steps) to 18 s (3 steps) on 16 vCPUs, summing to 64 s.", "r²SCAN single point with band energies, 3 runs (12 atoms, 75 k-points, bands at 27 k-points): 15 to 17 s each on 4 vCPUs (Intel Xeon), summing to 49 s.", "Together these used 20 vCPU-minutes."]}}